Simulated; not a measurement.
{"title": "First ligand exchange, on α-cristobalite SiO₂(101) with 4.9 single silanols per nm²: BCl₃ binds at O–H and loses Cl as HCl, helped by one NMe₃ from the gas, which leaves bound to the hydrogen halide", "sort": "first ligand exchange", "process": "Steps of this sort occur in a precursor's half-cycle of atomic layer deposition. These molecules and this surface are one of many combinations that were calculated for comparison, and need not be a working process.", "equation": "O–H* + BCl₃ + NMe₃ → O–BCl₂* + NMe₃·HCl", "notation": "A star marks what is bound to the surface. Energies from the gas include the helping molecule's own adsorption.", "surface": "α-cristobalite SiO₂(101) with 4.9 single silanols per nm²", "molecules": ["BCl₃, boron trichloride", "NMe₃, trimethylamine"], "series": [{"series": "on α-cristobalite SiO₂(101) with 4.9 single silanols per nm²: BCl₃ binds at O–H and loses Cl as HCl, with or without a helper, whose own adsorption counts in energies from the gas", "what_changes": "the helping molecule", "here": "one NMe₃ from the gas, which leaves bound to the hydrogen halide"}], "method": {"slab": "The slab was cut from the bulk crystal, with two sheets of tetrahedra. Its lowest layers are held at the bulk's places, and their cut bonds are capped with H. Its top was annealed with the learned potential PET-MAD-S 1.6, and r²SCAN+rVV10 then chose among several forms. The cell has r²SCAN+rVV10's own lattice constants. For this record DFT relaxed all but the 40 held atoms of the slab's 112 (Si₃₂H₁₆O₆₄), in a periodic cell of 12.86 by 12.86 Å at 99° (1.63 nm²) that is 25 Å high. Any DFT that went into making the slab beforehand, as for its lattice constants, was done in our DFT code, another plane-wave PAW code.", "dft": "Plane-wave PAW DFT in VASP 6.6.1, with a cutoff of 500 eV, the Γ point alone, Gaussian smearing of 0.01 eV and a dipole correction. Each gas is one molecule in a box, at the same cutoff. The PAW datasets are VASP's B_GW, C_GW_new, Cl_h, H_GW, N_GW_new, O_GW_new and Si, whose projectors are applied in real space on slabs. Structures were converged on r²SCAN+rVV10's own forces, to 0.03 eV/Å unless a doubt says otherwise, by our optimiser, in which a learned potential only chooses the next point. Each energy is then a single point from a fresh start, with its total moment held at a whole number. Where a closed shell on a slab had orbitals that polarise easily, or a narrow gap, a start with opposed moments was tried too, and a triplet if that won, if the gap was narrow or, in r²SCAN+rVV10, if one atom had filled and empty levels close together. A molecule with a small gap was tried at other total moments. Other methods began from r²SCAN+rVV10's moments, and on a slab kept an open shell's total. The lowest state is given, and that search can miss a lower one. The values in HSE06-D3(BJ), rev-vdW-DF2 and RPBE are such single points on r²SCAN+rVV10's structures, and not those methods' own minima or saddles. RPBE has no dispersion term, so can put a state that dispersion binds, as it does a large adsorbed molecule, far too high. Short launches in RPBE start each run, seed its spins, and print the charges of r²SCAN+rVV10's orbitals, which they then hold still. Their energies and forces, of which VASP can warn, aren't used.", "search": "Paths were searched with the potential PET-MAD (PET-MAD-S 1.6, learned from r²SCAN without spin), with D3(BJ) added. From 4 choices of reacting atoms it relaxed 224 poses with the bonds half made, tried to climb from 33 of them to saddles, and drove the bonds from 20 other starts, and found 22 paths, repeats included. A second learned potential made 143 further searches for saddles and relaxed 200 poses of the adsorbed gas. 6 of the lowest paths were then tried in DFT. The record gives one that runs downhill from the gas if there is one, and otherwise the lowest, preferring those without side reactions. Each saddle has a negative curvature in DFT, and was followed down on both sides. A lower path, or another reaction altogether, may exist. Any barrier between the gas and the path's start wasn't searched for in DFT.", "clusters": "A value “on a cluster” is the slab's in HSE06-D3(BJ), plus the named method's less HSE06-D3(BJ)'s on C3H13BCl3NOSi, which is cut from each structure around the reacting atoms, with H on its 3 cut bonds. A gas is its own cluster. Those runs are PySCF's, all-electron and scalar-relativistic (X2C), with density fitting and no counterpoise correction. The functionals are in x2c-TZVPPall with added diffuse functions, and the VV10 and rVV10 terms are evaluated on densities that were converged without them. CCSD(T) is on restricted Hartree–Fock orbitals in x2c-TZVPPall, with a frozen core, and without the empty natural orbitals that MP2 and HSE06 hardly fill. MP2 adds those orbitals and the step to x2c-QZVPPall with diffuse functions, without extrapolating. Whatever the cluster leaves out, such as most of a molecule's binding by dispersion, stays the hybrid's. As a test of the cut, the change from r²SCAN+rVV10 to HSE06-D3(BJ) in the barrier differs by 0.03 eV between cluster and slab, or 3% of that value. In six other cases, ωB97M-V's values on a cluster lay a mean 0.07 eV (6%) from its values on the whole slab in our DFT code, mostly binding more, and 0.19 eV (25%) for one adsorption.", "zero_point_terms": "They are harmonic, from the vibrations of 20 atoms at and around the reacting bonds, with all the others held. Each is for r²SCAN+rVV10's own states, and needn't suit a method whose value is between others. DFT's are from central differences of 0.03 Å, which soften the turning of an X–H, so that a free H₂'s or HF's reads up to about 200i cm⁻¹. "}, "known_errors": ["This sort of step missed our check against measurements. Against 4 measured apparent activation energies, of silanes with silica's OH and of water with Al–CH₃, with zero-point terms added, r²SCAN+rVV10 was off by 0.27 eV on average (31% of their mean size), and too low in 2. On the same structures the error was 0.26 eV (30%) in HSE06-D3(BJ), 0.28 eV (33%) in rev-vdW-DF2, 0.48 eV (56%) in RPBE. Of 5 differences over 0.3 eV between those cases, r²SCAN+rVV10 had the right sign in 3, and was off by 0.45 eV (55%) on average. One reference was measured in supercritical CO₂, and one is our slope through two measured rates. No barrier of a metal precursor, or on a nitride, was checked. As a rough test of energies, one molecule's ligand exchanges in r²SCAN+rVV10 released this share of a whole cycle's measured heat, which includes the film's condensation: 72% for Al₂O₃. These checks, and any counts of repeated searches, are from calculations in our DFT code, another code. On our DFT code's structures for 81 cases, VASP's barriers and energies differed from that code's by a mean 0.016 eV in r²SCAN+rVV10 (1.4% of their mean size), by 0.009 eV or less in HSE06-D3(BJ) and RPBE (under 1%), and by 0.031 eV in rev-vdW-DF2 (3%). In the 38 quickest of 64 cases that were repeated whole, r²SCAN+rVV10's values differed by a median 0.013 eV (1%). But three of those searches ended with another path or site, and had values up to fourfold, or 1.5 eV, apart.", "In 97 random steps of this kind, searched with one potential, a second search with twice the tries found a path more than 0.1 eV lower, or one with no barrier, in 16, where barriers averaged 0.9 eV. Three slower ones hadn't ended, and neither search can find a mechanism that wasn't among its routes.", "In our DFT code, a finer k-mesh moved barriers and reaction energies by under 0.01 eV on average (under 1%), and by 0.17 eV at most.", "Energies are electronic ones, extrapolated to no smearing, with no zero-point, thermal or entropy terms and no spin–orbit coupling. They hold for this slab and coverage, and the slab's size wasn't varied for this case."], "doubts": ["Some of these results are doubtful; see the notes after them."], "reacting_bonds": {"site_and_mechanism": "at an OH bonded to one Si, with that group's own hydrogen, with NMe₃ taking the proton", "bonds_to_form": ["B113–O105"], "bonds_to_break": ["O105–H109", "B113–Cl114"], "pairs_that_the_search_drew_together": ["H109–N118", "H109–Cl114"]}, "outcome": "Two saddles were found on the path. The path's largest rise is from intermediate 2 to the products apart.", "values": [{"quantity": "barrier", "definition": "The energy of saddle 1 less that of the adsorbed complex. It's the path's largest rise from a minimum to a later saddle. The path itself starts 0.86 eV above the latter, and no barrier between those two was calculated.", "eV": {"r²SCAN+rVV10": 0.89, "CCSD(T) on a cluster": 1.0, "HSE06-D3(BJ)": 0.85, "rev-vdW-DF2": 0.8, "RPBE": 0.59, "ωB97M-V on a cluster": 0.91}, "agreement": "The slab's 3 methods with dispersion span 0.09 eV, or 10% of r²SCAN+rVV10's value.", "zero_point_term_to_add_eV": {"r²SCAN+rVV10": -0.1}}, {"quantity": "saddle's energy from the gas", "definition": "The energy of saddle 1 less that of the reactants apart. It's negative where the saddle lies below the gas's level.", "eV": {"r²SCAN+rVV10": -1.27, "CCSD(T) on a cluster": -1.29, "HSE06-D3(BJ)": -1.29, "rev-vdW-DF2": -1.2, "RPBE": -0.02, "ωB97M-V on a cluster": -1.32}, "agreement": "The slab's 3 methods with dispersion agree on the sign, and span 0.09 eV, or 7% of r²SCAN+rVV10's value.", "zero_point_term_to_add_eV": {"r²SCAN+rVV10": 0.07}}, {"quantity": "reverse barrier", "definition": "The energy of saddle 1 less that of intermediate 2. It's the largest such rise on the way back from the path's end. In RPBE, another of the path's saddles or minima gives a larger value, which is the one given.", "eV": {"r²SCAN+rVV10": 1.61, "CCSD(T) on a cluster": 1.63, "HSE06-D3(BJ)": 1.62, "rev-vdW-DF2": 1.49, "RPBE": 1.24, "ωB97M-V on a cluster": 1.63}, "agreement": "The slab's 3 methods with dispersion span 0.13 eV, or 8% of r²SCAN+rVV10's value.", "zero_point_term_to_add_eV": {"r²SCAN+rVV10": -0.12}}, {"quantity": "largest rise", "definition": "Each method's own largest rise from one state to a later one, between the reactants and the products, among the states that it calculated. In r²SCAN+rVV10 it's from intermediate 2 to the products apart.", "eV": {"r²SCAN+rVV10": 1.47, "CCSD(T) on a cluster": 1.59, "HSE06-D3(BJ)": 1.53, "rev-vdW-DF2": 1.4, "RPBE": 0.59, "ωB97M-V on a cluster": 1.63}, "agreement": "The slab's 3 methods with dispersion span 0.13 eV, or 9% of r²SCAN+rVV10's value.", "zero_point_term_to_add_eV": {"r²SCAN+rVV10": -0.15}}, {"quantity": "adsorption energy", "definition": "The energy of the adsorbed complex less that of the reactants apart. It's negative where the gas binds, before it reacts. Only places near the reacting sites were searched.", "eV": {"r²SCAN+rVV10": -2.16, "CCSD(T) on a cluster": -2.29, "HSE06-D3(BJ)": -2.14, "rev-vdW-DF2": -2.0, "RPBE": -0.61, "ωB97M-V on a cluster": -2.24}, "agreement": "The slab's 3 methods with dispersion agree on the sign, and span 0.16 eV, or 7% of r²SCAN+rVV10's value. RPBE, without dispersion, has the same sign as r²SCAN+rVV10.", "zero_point_term_to_add_eV": {"r²SCAN+rVV10": 0.17}}, {"quantity": "reaction energy", "definition": "The energy of the products apart less that of the reactants apart. It's negative where the step releases energy. The surface after was relaxed from this path's end, and may not be in its lowest form.", "eV": {"r²SCAN+rVV10": -1.41, "CCSD(T) on a cluster": -1.33, "HSE06-D3(BJ)": -1.38, "rev-vdW-DF2": -1.29, "RPBE": -0.79, "ωB97M-V on a cluster": -1.33}, "agreement": "The slab's 3 methods with dispersion agree on the sign, and span 0.12 eV, or 9% of r²SCAN+rVV10's value. RPBE, without dispersion, has the same sign as r²SCAN+rVV10.", "zero_point_term_to_add_eV": {"r²SCAN+rVV10": 0.04}}, {"quantity": "reaction energy to the lowest product found", "definition": "The same equation's energy, to the lowest product of a separate search over sites and conformers, which a learned potential proposed and DFT relaxed. No path to that product was calculated. This case's series take this value. Its route or site, before it relaxed: at an OH bonded to one Si, with that group's own hydrogen, with NMe₃ taking the proton. In it O98 is bonded to B113 and Si74; B113 is bonded to O98, Cl116 and Cl115. It's the lower of the two in r²SCAN+rVV10, but in RPBE the product of the plain reaction energy lies lower.", "eV": {"r²SCAN+rVV10": -1.46, "HSE06-D3(BJ)": -1.42, "rev-vdW-DF2": -1.35, "RPBE": -0.73}, "agreement": "The slab's 3 methods with dispersion agree on the sign, and span 0.11 eV, or 8% of r²SCAN+rVV10's value. RPBE, without dispersion, has the same sign as r²SCAN+rVV10."}, {"quantity": "reaction energy before anything leaves", "definition": "The energy of the path's end less that of the reactants apart.", "eV": {"r²SCAN+rVV10": -2.66, "CCSD(T) on a cluster": -2.67, "HSE06-D3(BJ)": -2.67, "rev-vdW-DF2": -2.48, "RPBE": -1.25, "ωB97M-V on a cluster": -2.71}, "agreement": "The slab's 3 methods with dispersion agree on the sign, and span 0.19 eV, or 7% of r²SCAN+rVV10's value. RPBE, without dispersion, has the same sign as r²SCAN+rVV10.", "zero_point_term_to_add_eV": {"r²SCAN+rVV10": 0.17}}, {"quantity": "desorption energy of what leaves", "definition": "The energy of the products apart less that of the path's end. It includes the surface's relaxation afterwards, and no barrier to it was searched for.", "eV": {"r²SCAN+rVV10": 1.25, "CCSD(T) on a cluster": 1.34, "HSE06-D3(BJ)": 1.29, "rev-vdW-DF2": 1.19, "RPBE": 0.46, "ωB97M-V on a cluster": 1.38}, "agreement": "The slab's 3 methods with dispersion agree on the sign, and span 0.10 eV, or 8% of r²SCAN+rVV10's value. RPBE, without dispersion, has the same sign as r²SCAN+rVV10.", "zero_point_term_to_add_eV": {"r²SCAN+rVV10": -0.14}}], "rate_constants": {"about": "log₁₀ of rates in s⁻¹ over one saddle at one site, by harmonic transition-state theory. Each takes its method's energies, and r²SCAN+rVV10's quantum vibrations of the atoms that the zero-point terms cover, with those under 50 cm⁻¹ raised to that. The spread is that of the methods with dispersion. It isn't the whole error, since tunnelling, other paths, anharmonic motion and the other atoms' entropy are left out. None is given where a barrier is too low for the theory, or from a molecule that the method binds by under 3kT. They haven't been checked against measurements, and aren't rates of growth or etching.", "tables": [{"of": "From the adsorbed complex over saddle 1. The molecule can desorb instead, so this doesn't rank gases by how readily they react. Another stretch of the step rises by more than this barrier, so the whole step can be slower.", "rates": [{"celsius": 100, "log10_per_second": {"r²SCAN+rVV10": 3.1, "CCSD(T) on a cluster": 1.6, "HSE06-D3(BJ)": 3.6, "rev-vdW-DF2": 4.3, "RPBE": 7.2, "ωB97M-V on a cluster": 2.8}, "spread_in_decades": 2.7}, {"celsius": 200, "log10_per_second": {"r²SCAN+rVV10": 5.5, "CCSD(T) on a cluster": 4.3, "HSE06-D3(BJ)": 5.9, "rev-vdW-DF2": 6.5, "RPBE": 8.7, "ωB97M-V on a cluster": 5.3}, "spread_in_decades": 2.2}, {"celsius": 300, "log10_per_second": {"r²SCAN+rVV10": 7.1, "CCSD(T) on a cluster": 6.1, "HSE06-D3(BJ)": 7.4, "rev-vdW-DF2": 7.9, "RPBE": 9.7, "ωB97M-V on a cluster": 6.9}, "spread_in_decades": 1.8}, {"celsius": 400, "log10_per_second": {"r²SCAN+rVV10": 8.2, "CCSD(T) on a cluster": 7.4, "HSE06-D3(BJ)": 8.5, "rev-vdW-DF2": 8.9, "RPBE": 10.4, "ωB97M-V on a cluster": 8.0}, "spread_in_decades": 1.5}]}, {"of": "Backwards from intermediate 2 over saddle 1. The molecule can desorb instead, so this doesn't rank gases by how readily they react. In RPBE another saddle or minimum gives a larger rise, so there the step is probably slower.", "rates": [{"celsius": 100, "log10_per_second": {"r²SCAN+rVV10": -7.2, "CCSD(T) on a cluster": -7.5, "HSE06-D3(BJ)": -7.3, "rev-vdW-DF2": -5.5, "RPBE": -1.3, "ωB97M-V on a cluster": -7.4}, "spread_in_decades": 2.0}, {"celsius": 200, "log10_per_second": {"r²SCAN+rVV10": -2.8, "CCSD(T) on a cluster": -3.1, "HSE06-D3(BJ)": -2.9, "rev-vdW-DF2": -1.5, "RPBE": 1.8, "ωB97M-V on a cluster": -3.0}, "spread_in_decades": 1.6}, {"celsius": 300, "log10_per_second": {"r²SCAN+rVV10": 0.0, "CCSD(T) on a cluster": -0.2, "HSE06-D3(BJ)": -0.1, "rev-vdW-DF2": 1.1, "RPBE": 3.9, "ωB97M-V on a cluster": -0.1}, "spread_in_decades": 1.3}, {"celsius": 400, "log10_per_second": {"r²SCAN+rVV10": 2.0, "CCSD(T) on a cluster": 1.9, "HSE06-D3(BJ)": 2.0, "rev-vdW-DF2": 3.0, "RPBE": 5.3, "ωB97M-V on a cluster": 1.9}, "spread_in_decades": 1.1}]}]}, "notes": ["Where two minima follow each other on the path, the saddle between them wasn't located. They can differ in conformation or in bonding.", "HSE06-D3(BJ)'s exact exchange is on VASP's coarser grid (PRECFOCK = Fast). "], "states": {"about": "All of these are r²SCAN+rVV10's, unless a key names another method. An atom's number is its place in the cell, and a bonded neighbour is any atom within about 1.3 times the sum of the covalent radii, which at a saddle can be a mere contact. Energies count from the surface before the step, with any arriving gas far away. An imaginary wavenumber is from DFT's curvature along a direction that the optimiser's model gave, so its size is roughly a lower limit. Stiff vibrations are the harmonic ones above 1300 cm⁻¹, of the atoms around the reacting bonds alone. A slab's gap and edges are those of the whole thin slab at its k-points, surface states and underside included, so they aren't the material's own. Where a molecule has no bound empty level, its LUMO is a state of its box. The dipole is the whole cell's, and is positive where its positive end is on top. Bader's charges are from VASP's smooth valence density, in basins that critic2 found, and in tests lay up to 0.23 e from those of our DFT code (about 6% of Si's, and 10% of H's). ", "in_order": [{"state": "the surface before the step", "is": "a minimum", "lengths_Å": {"O105–H109": 0.96}, "stiff_vibrations_per_cm": [3772], "bonded_neighbours_Å": {"O105": "H109 0.96, Si81 1.63", "H109": "O105 0.96"}, "bader_charges_e": {"O105": -1.47, "H109": 0.68}, "gap_eV": {"r²SCAN+rVV10": 6.71, "HSE06-D3(BJ)": 7.75}, "band_edges_from_the_vacuum_eV": {"r²SCAN+rVV10": {"highest_filled": -8.31, "lowest_empty": -1.59}, "HSE06-D3(BJ)": {"highest_filled": -9.19, "lowest_empty": -1.44}}, "dipole_e_Å": -0.1}, {"state": "the first arriving gas", "is": "a molecule of BCl₃", "lengths_Å": {"B113–Cl114": 1.74}, "bonded_neighbours_Å": {"B113": "Cl114 1.74, Cl115 1.74, Cl116 1.74", "Cl114": "B113 1.74"}, "bader_charges_e": {"B113": 2.09, "Cl114": -0.69}, "homo_lumo_gap_eV": {"r²SCAN+rVV10": 5.67, "HSE06-D3(BJ)": 6.54}}, {"state": "the second arriving gas", "is": "a molecule of C₃H₉N", "bonded_neighbours_Å": {"N118": "C120 1.45, C117 1.45, C119 1.45"}, "bader_charges_e": {"N118": -1.11}, "homo_lumo_gap_eV": {"r²SCAN+rVV10": 4.93, "HSE06-D3(BJ)": 5.36}}, {"state": "the adsorbed complex", "is": "a minimum off the path, the lowest that was found with the gas whole, which may lie at another site", "energy_eV": -2.16, "lengths_Å": {"B113–Cl114": 1.88, "Cl114–H111": 2.19, "H127–Si84": 2.96}, "bonded_neighbours_Å": {"Si84": "O108 1.62, O88 1.62, O60 1.62, O79 1.62", "H111": "O107 0.98", "B113": "N118 1.63, Cl116 1.82, Cl115 1.84, Cl114 1.88", "Cl114": "B113 1.88", "H127": "C120 1.09"}, "bader_charges_e": {"Si84": 3.24, "H111": 0.69, "B113": 2.06, "Cl114": -0.71, "H127": 0.08, "sum over the atoms from the gas": 0.04}, "gap_eV": {"r²SCAN+rVV10": 5.64, "HSE06-D3(BJ)": 6.47}, "dipole_e_Å": -0.26, "other_bonds_since_the_reactants": "B113–N118 formed"}, {"state": "the path's start", "is": "a minimum", "energy_eV": -1.29, "lengths_Å": {"B113–O105": 2.73, "O105–H109": 0.97, "B113–Cl114": 1.76, "H109–N118": 3.84, "H109–Cl114": 3.12}}, {"state": "saddle 1", "is": "a saddle", "energy_eV": -1.27, "lengths_Å": {"B113–O105": 2.24, "O105–H109": 0.97, "B113–Cl114": 1.77, "H109–N118": 3.95, "H109–Cl114": 2.8}, "angles_deg": {"H109–O105–B113": 103, "Cl114–B113–O105": 94}, "bonded_neighbours_Å": {"O105": "H109 0.97, Si81 1.65", "H109": "O105 0.97", "B113": "Cl116 1.75, Cl115 1.77, Cl114 1.77", "Cl114": "B113 1.77", "N118": "C117 1.46, C119 1.46, C120 1.47"}, "bader_charges_e": {"O105": -1.46, "H109": 0.69, "B113": 2.07, "Cl114": -0.71, "N118": -1.13}, "gap_eV": {"r²SCAN+rVV10": 4.97, "HSE06-D3(BJ)": 5.86}, "dipole_e_Å": 0.16}, {"state": "intermediate 1", "is": "a minimum", "energy_eV": -2.88, "lengths_Å": {"B113–O105": 1.37, "O105–H109": 3.15, "B113–Cl114": 1.94, "H109–N118": 3.21, "H109–Cl114": 3.03}, "other_bonds_since_the_reactants": "O98–H109 and H102–N118 formed, and O98–H102 parted"}, {"state": "intermediate 2", "is": "a minimum", "energy_eV": -2.88, "lengths_Å": {"B113–O105": 1.37, "O105–H109": 4.55, "B113–Cl114": 1.97, "H109–N118": 1.04, "H109–Cl114": 3.72}, "bonded_neighbours_Å": {"O105": "B113 1.37, Si81 1.60", "H109": "N118 1.04", "B113": "O105 1.37, Cl115 1.82, Cl116 1.94, Cl114 1.97", "Cl114": "B113 1.97", "N118": "H109 1.04, C119 1.49, C120 1.49, C117 1.49"}, "bader_charges_e": {"O105": -1.64, "H109": 0.53, "B113": 2.13, "Cl114": -0.7, "N118": -1.14}, "gap_eV": {"r²SCAN+rVV10": 5.6, "HSE06-D3(BJ)": 6.36}, "dipole_e_Å": 0.25}, {"state": "saddle 2", "is": "a saddle", "energy_eV": -2.6, "lengths_Å": {"B113–O105": 1.35, "O105–H109": 3.81, "B113–Cl114": 2.39, "H109–N118": 1.05, "H109–Cl114": 2.13}, "angles_deg": {"H109–O105–B113": 64, "Cl114–B113–O105": 101}, "bonded_neighbours_Å": {"O105": "B113 1.35, Si81 1.62", "H109": "N118 1.05", "B113": "O105 1.35, Cl115 1.78, Cl116 1.82", "Cl114": "none", "N118": "H109 1.05, C119 1.49, C117 1.49, C120 1.49"}, "bader_charges_e": {"O105": -1.63, "H109": 0.54, "B113": 2.15, "Cl114": -0.69, "N118": -1.17}, "gap_eV": {"r²SCAN+rVV10": 5.88, "HSE06-D3(BJ)": 6.55}, "dipole_e_Å": 0.48}, {"state": "the path's end", "is": "a minimum", "energy_eV": -2.66, "lengths_Å": {"B113–O105": 1.33, "O105–H109": 3.95, "B113–Cl114": 3.07, "H109–N118": 1.06, "H109–Cl114": 2.02}, "bonded_neighbours_Å": {"O105": "B113 1.33, Si81 1.63", "H109": "N118 1.06", "B113": "O105 1.33, Cl115 1.75, Cl116 1.78", "Cl114": "none", "N118": "H109 1.06, C119 1.48, C117 1.49, C120 1.49"}, "bader_charges_e": {"O105": -1.62, "H109": 0.54, "B113": 2.2, "Cl114": -0.74, "N118": -1.15}, "gap_eV": {"r²SCAN+rVV10": 5.58, "HSE06-D3(BJ)": 6.24}, "dipole_e_Å": 0.5}, {"state": "the surface after the step", "is": "a minimum", "lengths_Å": {"B113–O105": 1.33}, "stiff_vibrations_per_cm": [1388], "bonded_neighbours_Å": {"O105": "B113 1.33, Si81 1.64", "B113": "O105 1.33, Cl116 1.75, Cl115 1.78"}, "bader_charges_e": {"O105": -1.6, "B113": 2.2}, "gap_eV": {"r²SCAN+rVV10": 6.56, "HSE06-D3(BJ)": 7.43}, "band_edges_from_the_vacuum_eV": {"r²SCAN+rVV10": {"highest_filled": -8.15, "lowest_empty": -1.59}, "HSE06-D3(BJ)": {"highest_filled": -8.86, "lowest_empty": -1.43}}, "dipole_e_Å": -0.08}, {"state": "the leaving gas", "is": "a molecule of C₃H₁₀NCl", "lengths_Å": {"H109–N118": 1.2, "H109–Cl114": 1.62}, "bonded_neighbours_Å": {"H109": "N118 1.20, Cl114 1.62", "Cl114": "H109 1.62", "N118": "H109 1.20, C117 1.47, C119 1.47, C120 1.47"}, "bader_charges_e": {"H109": 0.48, "Cl114": -0.73, "N118": -1.13}, "homo_lumo_gap_eV": {"r²SCAN+rVV10": 5.28, "HSE06-D3(BJ)": 5.57}}]}, "structures": {"about": "Positions in Å of the reacting groups and the atoms that hold them, with the vacuum along +z. The slab is periodic in its plane, so two bonded atoms may be printed a cell apart. The minima and saddles are r²SCAN+rVV10's.", "the path's start": "Si81 5.05 12.30 12.77; O105 4.86 11.68 14.26; H109 3.98 11.30 14.42; B113 5.12 13.55 16.24; Cl114 4.07 12.58 17.25; Cl115 4.45 14.85 15.30; Cl116 6.84 13.32 16.32; C117 0.34 10.79 16.99; N118 0.68 9.96 15.83; C119 1.84 9.11 16.12; C120 -0.47 9.15 15.41; H121 0.06 10.17 17.86; H122 1.19 11.41 17.25; H123 -0.51 11.43 16.73; H124 2.69 9.74 16.39; H125 2.10 8.54 15.22; H126 1.64 8.41 16.94; H127 -1.31 9.80 15.17; H128 -0.78 8.44 16.19; H129 -0.20 8.58 14.51", "saddle 1": "Si81 5.06 12.32 12.75; O105 4.81 11.71 14.26; H109 3.92 11.32 14.37; B113 4.99 13.04 16.06; Cl114 4.01 11.99 17.09; Cl115 4.22 14.49 15.40; Cl116 6.73 12.99 16.21; C117 0.29 10.63 16.99; N118 0.57 9.81 15.81; C119 1.64 8.84 16.08; C120 -0.64 9.14 15.34; H121 -0.07 10.01 17.83; H122 1.19 11.15 17.30; H123 -0.48 11.36 16.74; H124 2.54 9.36 16.40; H125 1.86 8.28 15.17; H126 1.34 8.13 16.86; H127 -1.42 9.87 15.13; H128 -1.01 8.42 16.08; H129 -0.42 8.60 14.41", "saddle 2": "Si81 5.13 12.30 12.79; O105 4.94 11.57 14.22; H109 1.79 10.65 16.15; B113 4.96 11.85 15.54; Cl114 2.70 12.56 15.88; Cl115 5.82 13.28 16.18; Cl116 5.01 10.37 16.61; C117 -0.15 10.01 16.42; N118 1.32 9.81 16.55; C119 1.72 9.76 17.98; C120 1.78 8.61 15.81; H121 -0.66 9.17 16.88; H122 -0.42 10.94 16.92; H123 -0.39 10.08 15.36; H124 1.44 10.70 18.45; H125 2.80 9.65 18.03; H126 1.22 8.92 18.46; H127 1.45 8.69 14.77; H128 1.34 7.72 16.27; H129 2.87 8.56 15.84", "the path's end": "Si81 5.15 12.31 12.76; O105 5.02 11.57 14.21; H109 1.72 10.77 16.21; B113 5.32 11.78 15.49; Cl114 2.40 12.65 15.93; Cl115 5.95 13.29 16.12; Cl116 5.29 10.38 16.59; C117 -0.13 9.87 16.50; N118 1.36 9.85 16.60; C119 1.80 9.83 18.02; C120 1.94 8.73 15.82; H121 -0.52 8.95 16.92; H122 -0.50 10.74 17.05; H123 -0.39 9.97 15.44; H124 1.42 10.72 18.51; H125 2.89 9.84 18.04; H126 1.41 8.93 18.49; H127 1.57 8.78 14.81; H128 1.65 7.79 16.29; H129 3.03 8.83 15.82"}, "notes_on_the_results": {"doubts": ["The path's start lies 0.86 eV above the adsorbed complex. No path up to it was converged, so a higher saddle may lie there. Or a much easier way may start from that complex.", "By intermediate 1, O98–H109 and H102–N118 formed, and O98–H102 parted too. The equation doesn't show that, and the energies include it."]}, "run_times": ["search for the step's paths with the learned potential PET-MAD and D3(BJ) (129 atoms): 10,118 s on 16 vCPUs (AMD EPYC).", "first guesses at the step's saddles with the learned potential PET-MAD and D3(BJ) (129 atoms): 585 s on 16 vCPUs (AMD EPYC).", "searches for saddles and their ends with a learned potential, and not DFT, 3 runs (129 atoms): 66 to 399 s each on one shared H100.", "relaxations with a learned potential, and not DFT, 2 runs (114 to 129 atoms): 37 to 46 s each on one shared H100.", "checks of the proposed structures with the learned potential PET-MAD and D3(BJ), 2 runs (129 atoms): 82 to 367 s each on 8 vCPUs (AMD EPYC, Intel Xeon).", "search for the lowest product with the learned potential PET-MAD and D3(BJ) (129 atoms): 452 s on 16 vCPUs (AMD EPYC).", "single points of a molecule or a capped cluster in HSE06-D3(BJ), ωB97M-V, r²SCAN+rVV10, in a triple-zeta basis, in PySCF, 10 runs (4 to 23 atoms): 24 to 218 s each on 8 vCPUs (AMD EPYC, Intel Xeon).", "CCSD(T) of a molecule or a capped cluster in a triple-zeta basis, with MP2 in a quadruple-zeta one, in PySCF, 5 runs (4 to 15 atoms): 13 to 60 s each on 8 vCPUs (AMD EPYC, Intel Xeon).", "CCSD(T) of a molecule or a capped cluster in a triple-zeta basis, with MP2 in a quadruple-zeta one, in PySCF, 5 runs (23 atoms): 1,319 to 1,718 s each on 16 vCPUs (AMD EPYC, Intel Xeon)."]}